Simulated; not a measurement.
{"formula": "Ag2PbIrBr8", "space_group": "P2/m", "property": "band gap", "method": {"name": "HSE06, without phonons or spin–orbit coupling", "program": "dft", "known_error": "In our tests HSE06 and r²SCAN disagreed on which magnets are half-metals, as on Co₂MnSi and Co₂FeSi, and we have no test of one spin's gap against measurement."}, "notes": ["HSE06 exaggerates a metal's splitting of the spins, and can make a half-metal of one that really has no such gap, or no moments.", "The calculation keeps the crystal's symmetry, so it could miss a gap that needs orbitals or charges to order, or atoms to pair.", "An atomic sphere holds only a third to three quarters of a 4d or 5d ion's spin.", "The remaining notes are on the crystal's structure and ground state.", "Without a U, r²SCAN+rVV10 can turn an insulating oxide or halide with moments into a metal.", "r²SCAN+rVV10 can give a metal moments that are too large, or that the real one lacks, and can choose the wrong order."], "caution": "Some of these results are doubtful; see the notes after them.", "structure": {"cell": {"a": 6.376, "b": 8.249, "c": 6.866, "beta": 111.69}, "sites": [["Ag", "2i", 0, 0.2444, 0], ["Pb", "1c", 0, 0, 0.5], ["Ir", "1f", 0, 0.5, 0.5], ["Br", "2m", 0.2754, 0, 0.2254], ["Br", "2n", 0.219, 0.5, 0.2703], ["Br", "4o", 0.2618, 0.2924, 0.7287]], "relaxed_in": "r²SCAN+rVV10", "starting_structure": "a calculated one from the Alexandria database"}, "values": {"band_gap_eV": 0.0, "gap_of_one_spin_eV": 2.5, "sizes_of_the_largest_moments_within_atomic_spheres_μB": {"Ir": 0.17, "Br": 0.12, "Ag": 0.1}}, "ground_state": {"method": "r²SCAN+rVV10", "program": "dft", "energy_above_hull_meV_per_atom": 25, "band_gap_eV": 0.0, "band_gap_with_spin_orbit_eV": 0.0, "magnetic_order": "ferromagnetic", "kind_of_order_is_decided_in_this_method": false}, "notes_on_the_results": {"notes": ["It is a half-metal in HSE06: the majority spin has a gap of 2.50 eV, with the Fermi level about 0.1 eV above the gap's lower edge.", "In r²SCAN+rVV10 it isn't a half-metal.", "HSE06's run for the gap ends with other moments than the ground state's: the net moment per formula unit goes from 0.37 to 1.00 μB.", "The remaining notes are on the crystal's structure and ground state.", "The magnetic order is undecided, since the lowest states are too close to rank with confidence.", "The ground state's Fermi level lies about 0.2 eV below a gap of about 1.4 eV, with 1 hole between them for every 12 atoms.", "The moments vanish in a run with spin–orbit coupling, so the magnetic order that is given may exist only without it."]}, "run_times": {"this_property": ["HSE06 single point with band energies (12 atoms, 48 k-points, bands at 8 k-points, spin-polarised): 49 s on 16 vCPUs (AMD EPYC).", "PBEsol+U single point (12 atoms, 8 k-points, spin-polarised): 18 s on 4 vCPUs (Intel Xeon).", "HSE06 single point (12 atoms, 48 k-points, spin-polarised): 39 s on 16 vCPUs (AMD EPYC).", "Together these used 25 vCPU-minutes."]}}